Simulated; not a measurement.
{"formula": "C5H5NICl", "space_group": "P-1", "property": "relaxed structure and formation energy", "method": {"name": "r²SCAN+rVV10", "program": "dft", "known_error": "On molecular and organic crystals with hydrogen in our tests, none with a Hubbard U, it put 14 formation energies 0.1 eV per atom below their measured enthalpies, and made volumes 5% too small, on average. Its competing phases and elements may have used any of our builds. Put on one zero, their energies agreed within 0.13 meV per atom in nine of ten, but about one magnetic run in fifty ended in another state."}, "notes": ["The values with spin–orbit coupling rest on a further run, with no atom moved. All the others leave it out.", "The hull is built from a list of measured and predicted phases of these elements, in the same method. Most of those were relaxed by a learned potential and then loosely by DFT, which in a few left the potential's cell as it was.", "The formation energy leaves out zero-point energy, which matters with so much hydrogen, and in our tests those of compounds rich in N–H bonds lay 0.06 to 0.19 eV per atom below their measured enthalpies.", "The cohesive energy is relative to free atoms, and not to free molecules.", "An organic compound can lie far above the hull and still keep, since its bonds change only over high barriers.", "A label such as C1 counts that element's sites, in the structure's order.", "The formation energy is relative to graphite, H₂ molecules, N₂ molecules, solid I₂ and Cl₂ molecules.", "In a crystal of molecules, the gap in r²SCAN+rVV10 was typically 35 to 45% narrower than by G₀W₀ in our tests.", "With spin–orbit coupling a gap in r²SCAN+rVV10 is usually too narrow, so it needn't be nearer the real one than the gap without."], "values": {"formation_energy_eV_per_atom": -0.106, "energy_above_hull_meV_per_atom": 245, "cohesive_energy_eV_per_atom": 4.55, "band_gap_eV": 2.22, "gap_is_direct": false, "least_direct_gap_eV": 2.25, "density_g_per_cm3": 2.24, "volume_Å3_per_atom": 13.76, "magnetic_order": "none", "formation_energy_with_spin_orbit_eV_per_atom": -0.104, "band_gap_with_spin_orbit_eV": 2.0, "least_direct_gap_with_spin_orbit_eV": 2.02, "dimensions_of_bonding": 0, "is_polar": false, "nearest_neighbours_Å": {"H–N": 1.04, "C–H": 1.08, "C–C": 1.38, "C–Cl": 1.72, "H–I": 2.46}, "neighbours": {"C1 and C3": "1 H at 1.08 Å and 2 C at 1.38 to 1.39 Å (C–C–C 118 to 119°)", "C2 and C5": "1 H at 1.08 Å, 1 N at 1.34 Å and 1 C at 1.38 Å (N–C–C 120°)", "C4": "2 C at 1.39 Å (121° apart) and 1 Cl at 1.72 Å", "H1, H2, H3 and H4": "1 C at 1.08 Å", "H5": "1 N at 1.04 Å, facing 1 I at 2.46 Å (N–H···I 154°)", "N": "1 H at 1.04 Å and 2 C at 1.34 Å (C–N–C 123°)", "I": "1 H at 2.46 Å", "Cl": "1 C at 1.72 Å"}, "lowest_mixture_of_other_formulas": [{"formula": "NH4Cl", "space_group": "P-43m", "share_of_atoms": 0.462, "formation_energy_eV_per_atom": -0.706, "structure_is_from": "the Materials Project"}, {"formula": "C", "share_of_atoms": 0.365}, {"formula": "CH4", "space_group": "I-43m", "share_of_atoms": 0.096, "formation_energy_eV_per_atom": -0.258, "structure_is_from": "the Materials Project"}, {"formula": "I2", "share_of_atoms": 0.077}], "energy_above_that_mixture_meV_per_atom": 245}, "measured": ["Measured at 295 K: a = 5.090 Å, b = 8.576 Å, c = 9.102 Å, α = 83.51°, β = 76.39° and γ = 89.06° (Awwadi et al., The Journal of Physical Chemistry A, 2007; COD 1516649). The relaxed volume is 6.8% smaller. In the measured cell, the relaxed fractional coordinates put every atom but H within 0.24 Å of its measured place, and every H within 0.41 Å. A measured place of H is often rough, above all where it was found with X-rays, which hardly see H and put it too near the atom that it is bonded to.", "Measured: volume 14.76 Å³/atom (295 K, diffraction).", "Measured: volume 14.42 Å³/atom (295 K, diffraction)."], "structure": {"cell": {"a": 5.036, "b": 8.368, "c": 8.947, "alpha": 78.2, "beta": 75.96, "gamma": 89.8}, "sites": [["C", "2i", 0.0272, 0.1249, 0.226], ["C", "2i", 0.032, 0.4331, 0.2919], ["C", "2i", 0.1143, 0.596, 0.8121], ["C", "2i", 0.1115, 0.7506, 0.8474], ["C", "2i", 0.1673, 0.1613, 0.33], ["H", "2i", -0.0275, 0.9971, 0.7971], ["H", "2i", 0.0456, 0.551, 0.3225], ["H", "2i", 0.2287, 0.4989, 0.8628], ["H", "2i", 0.2831, 0.0725, 0.3911], ["H", "2i", 0.2774, 0.3319, 0.4386], ["N", "2i", 0.1712, 0.313, 0.3571], ["I", "2i", 0.4918, 0.2415, 0.6597], ["Cl", "2i", 0.2776, 0.7852, 0.9848]], "relaxed_in": "r²SCAN+rVV10", "before_relaxation": {"source": "a measured one from the Crystallography Open Database", "space_group": "P-1", "cell": {"a": 5.09, "b": 8.576, "c": 9.102, "alpha": 83.51, "beta": 76.39, "gamma": 89.06}, "sites": [["C", "2i", 0, 0.1222, 0.2212], ["C", "2i", 0.0608, 0.4124, 0.2959], ["C", "2i", 0.0851, 0.6056, 0.8071], ["C", "2i", 0.1148, 0.7516, 0.8463], ["C", "2i", 0.146, 0.1482, 0.3265], ["H", "2i", 0.0198, 0.9786, 0.8035], ["H", "2i", 0.0832, 0.5119, 0.3228], ["H", "2i", 0.1642, 0.5194, 0.8507], ["H", "2i", 0.2248, 0.0648, 0.3742], ["H", "2i", 0.2643, 0.3071, 0.4232], ["N", "2i", 0.1712, 0.2917, 0.3585], ["I", "2i", 0.4874, 0.2483, 0.6526], ["Cl", "2i", 0.2873, 0.7761, 0.9837]]}}, "notes_on_the_results": {"notes": ["DFT reaches this structure both by itself and after a learned potential has taken the relaxation's first steps. No distortion of lower symmetry was looked for, except any that an order of spins or orbitals brings, so the crystal may be unstable against one.", "Its volume ends 7% smaller than in the measured structure from which it began. The calculation leaves out thermal and zero-point expansion.", "The strongest bonds, judged by their lengths, form separate C₅H₅NCl groups and single I atoms, and the shortest contact between those is H–I at 2.46 Å. Between atoms other than H it is C–C at 3.34 Å.", "No moments survive from a start with parallel spins.", "The band gap is indirect, from a point near k = (0.19, 0.32, −0.22) to the zone-boundary point k = (0, 0.5, 0.5). The least direct gap lies at the zone-boundary point k = (0, 0.5, 0.5). Here k is in the reciprocal axes of the conventional cell."]}, "run_times": {"relaxation_and_ground_state": ["The learned potential PET-MAD, first guess at the structure, which DFT may not use (26 atoms): 13 s on 4 vCPUs (Intel Xeon).", "r²SCAN+rVV10 single point, 2 runs (26 atoms, 24 k-points, spin-polarised): 9 s each on 16 vCPUs.", "r²SCAN+rVV10 single point (26 atoms, 16 k-points): 15 s on 4 vCPUs (Intel Xeon).", "r²SCAN+rVV10 relaxation, 5 runs (26 atoms): from 6 s (16 k-points, 2 steps) to 16 s (16 k-points, 10 steps) on 16 vCPUs (AMD EPYC), summing to 58 s.", "r²SCAN+rVV10 single point with band energies, 2 runs (26 atoms, 36 k-points): 11 s (bands at 131 k-points) and 11 s (bands at 60 k-points) on 16 vCPUs (AMD EPYC).", "r²SCAN+rVV10+SOC single point with band energies, 2 runs (26 atoms, 16 k-points): 10 s (with a search for the band edges over many further k-points) and 12 s (bands at 13 k-points) on 16 vCPUs (AMD EPYC).", "Together these used 34 vCPU-minutes."]}}